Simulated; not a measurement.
{"formula": "CsW3Br3Cl4", "space_group": "P-31c", "property": "magnetic ground state among collinear orders", "method": {"name": "r²SCAN+U+rVV10 (U = 3 eV on W)", "program": "dft", "known_error": "On oxides and halides with a U in our tests, it told rightly whether a magnet has a net moment or is an antiferromagnet in 158 of 184, missed measured ordered moments by 0.3 μB on average, and gave an order to 10 of 11 that really have none. Its competing phases and elements may have used any of our builds. Put on one zero, their energies agreed within 0.13 meV per atom in nine of ten, but about one magnetic run in fifty ended in another state."}, "notes": ["The values leave out spin–orbit coupling.", "In our tests on five chlorides and bromides, the gap in r²SCAN with a U was up to 1.5 eV too narrow.", "With spin–orbit coupling a gap in r²SCAN+U+rVV10 is usually too narrow, so it needn't be nearer the real one than the gap without."], "caution": "Some of these results are doubtful; see the notes after them.", "structure": {"cell": {"a": 10.037, "c": 14.723}, "sites": [["Cs", "2b", 0, 0, 0], ["Cs", "2c", "1/3", "2/3", 0.25], ["W", "12i", 0.1824, 0.517, 0.6778], ["Br", "12i", 0.0426, 0.3522, 0.0836], ["Cl", "4f", "1/3", "2/3", 0.5421], ["Cl", "12i", 0.0454, 0.3734, 0.8212]], "relaxed_in": "r²SCAN+U+rVV10 (U = 3 eV on W)", "starting_structure": "a measured one from the Crystallography Open Database"}, "values": {"magnetic_order": "none", "kind_of_order_is_decided_in_this_method": true, "net_moment_μB_per_formula_unit": 0.0}, "ground_state": {"method": "r²SCAN+U+rVV10", "program": "dft", "energy_above_hull_meV_per_atom": 239}, "notes_on_the_results": {"notes": ["The crystal's relaxation began in space group P31c with 44 atoms in the primitive cell, and ended within 0.03 Å of the higher symmetry of space group P-31c.", "The lowest calculated mixture of competing phases rests on the fitted energy of W, with which that metal's compounds are usually off by 0.1 eV for each of its atoms, and seldom by over 0.3. Alloys and other metal-rich compounds of W are left out in r²SCAN+U+rVV10, and one of them might lower the mixture.", "No moments survive from a start with parallel spins.", "A U works against bonds between atoms of Mo or W, and favours moments in their place. In our tests on real crystals that kept such bonds, the U raised the energies above the hull of four oxides of the type A₂Mo₃O₈ by 90 to 125 meV per atom, but those of two other oxides by under 40. There are such bonds in this crystal, whose energy above the hull may therefore be much too high, unless the competing phases have them too.", "The ground state's band edges weren't searched for again with spin–orbit coupling, so its gap with that may be too wide."]}}